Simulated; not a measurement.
{"formula": "InPuSnBr6", "space_group": "P-31c", "property": "effective masses", "method": {"name": "r²SCAN+rVV10 without spin–orbit coupling or phonons, as the bare bands' conductivity masses, averaged over each edge's carriers at 300 K", "program": "The DFT code and BoltzTraP2 26.3.1", "known_error": "We have no test on magnets or on bands as narrow as its electrons', whose masses depend strongly on the functional, and whose real carriers often hop as small polarons."}, "notes": ["A carrier's mass is the harmonic mean over directions.", "The distance to the next band is the least at one k-point, among the states within 0.1 eV of the edge.", "The masses are averaged over magnetic domains.", "A density-of-states mass is that of one band with both spins which would hold as many carriers.", "The moments are held in their order, which a real crystal may have lost at 300 K. Another order, even of nearly the same energy, can halve or double a heavy mass.", "Values are capped at 50 mₑ. A heavier mass is only rough, and the interpolation's noise can make it far too light.", "In reality an actinide's 5f bands are much changed by spin–orbit coupling and by correlation, which are left out, so the figures for any edge that is made of them are only a rough guide.", "The remaining notes are on the crystal's structure and ground state.", "A partly filled 5f shell has several states in r²SCAN, and a calculation can end in one that is up to 0.1 eV per atom above the lowest, with another gap and another ranking of the magnetic orders.", "r²SCAN puts the filled 5f levels of plutonium too high and the empty ones too low, so the real gap may be much wider than r²SCAN's, as it was by 1.5 to 2 eV in our tests of three dioxides.", "r²SCAN+rVV10 can choose the wrong magnetic order, or give one to a crystal that really has none."], "caution": "Some of these results are doubtful; see the notes after them.", "values": {"electron_mass_mₑ": "over 50", "electron_masses_by_direction_mₑ": {"in the ab plane": "over 50", "along c": "over 50"}, "electron_density_of_states_mass_mₑ": 15, "effective_density_of_conduction_states_at_300_K_per_cm3": 1.5e+21, "conduction_bottom_at": "M", "distance_to_the_next_conduction_band_of_its_spin_eV": 0.0, "distance_to_the_conduction_bottom_of_the_other_spin_eV": 1.64, "hole_mass_mₑ": 1.1, "hole_masses_by_direction_mₑ": {"in the ab plane": 1.0, "along c": 1.3}, "hole_density_of_states_mass_mₑ": 0.6, "effective_density_of_valence_states_at_300_K_per_cm3": 1.2e+19, "valence_top_at": "Γ", "distance_to_the_next_valence_band_of_its_spin_eV": 0.08, "distance_to_the_valence_top_of_the_other_spin_eV": 0.28}, "structure": {"cell": {"a": 7.569, "c": 13.386}, "sites": [["In", "2b", 0, 0, 0], ["Pu", "2c", "1/3", "2/3", 0.25], ["Sn", "2d", "2/3", "1/3", 0.25], ["Br", "12i", 0.0089, 0.3673, 0.1276]], "relaxed_in": "r²SCAN+rVV10", "starting_structure": "a calculated one from the Alexandria database"}, "ground_state": {"method": "r²SCAN+rVV10", "program": "dft", "energy_above_hull_meV_per_atom": 53, "magnetic_order": "ferromagnetic", "kind_of_order_is_decided_in_this_method": false}, "notes_on_the_results": {"notes": ["Electrons, whose edge lies at M: 62 mₑ in the ab plane and 85 along c, with a harmonic mean of 68. Their density-of-states mass, that of one band with both spins which would hold as many carriers as all their valleys do, is 15.1 mₑ. At the edge's own wavevector, the next band of its spin lies 0.03 eV higher. Among the states within 0.1 eV of the edge, that vertical distance falls to zero. The other spin's edge lies about 1.64 eV higher.", "The gap of these bands, 0.89 eV, is well under HSE06's, 2.25, so their edges may be other states than the real ones, or have other shapes.", "The interpolation failed our checks on a uniform k-mesh of 75 points, so these masses are from one of 256, with any finer points near the band edges.", "The remaining notes are on the crystal's structure and ground state.", "The ground state's moments on plutonium are the spins alone, without the orbital moments that spin–orbit coupling brings. The real moments on plutonium, and their order, may be quite different, or they may vanish.", "The magnetic order is undecided, since the lowest states are too close to rank with confidence.", "The gap depends on the order: in r²SCAN+rVV10 and on the same k-points, another state, with opposed spins and no net moment, has a gap that is 0.10 eV wider.", "A distortion to a lower symmetry strains the crystal by up to 0.5% and shifts atoms by up to 0.04 Å, which is averaged out in the structure that is given."]}, "run_times": {"this_property": ["r²SCAN+rVV10 single point with band energies, 12 runs (18 atoms, 60 k-points, spin-polarised): from 2.6 min (bands at 24 k-points) to 18 min (bands at 320 k-points) on 16 vCPUs (Intel Xeon), summing to 2.0 h.", "BoltzTraP2, band interpolation and Boltzmann transport (18 atoms, 12 bands, 258 irreducible k-points): 5 s on 4 vCPUs (AMD EPYC).", "BoltzTraP2, band interpolation and Boltzmann transport (18 atoms, 12 bands, 1,090 irreducible k-points): 47 s on 32 vCPUs (AMD EPYC).", "Together these used 32 vCPU-hours."]}}